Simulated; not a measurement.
{"formula": "K3NpO2F5", "space_group": "I4_1/amd", "property": "relaxed structure and formation energy", "method": {"name": "r²SCAN+U (U = 1 eV on Np)", "program": "dft", "known_error": "On 18 oxides and halides of Np and Pu in our tests, each left out of the fit of its elements' energies, it missed measured formation enthalpies by 0.04 eV per atom on average, but, partly against estimated enthalpies, it put some halides 0.05 to 0.27 too low."}, "notes": ["A learned potential took the relaxation's first steps, and DFT finished it. No distortion of lower symmetry was looked for, except any that an order of spins or orbitals brings, so the crystal may be unstable against one.", "The values with spin–orbit coupling rest on a further run, with no atom moved and the spins started along c. All the others leave it out.", "The hull is built from a list of measured and predicted phases of these elements, in the same method. Most of those were relaxed by a learned potential and then loosely by DFT, which in a few left the potential's cell as it was.", "The energies of the metals with a U, and of O₂, F₂ and Cl₂, each have a shift that is fitted to measured formation enthalpies.", "In our tests on halides, partly against estimated enthalpies, the method favoured trivalent Np too much, by up to 0.25 eV per atom, which bears on the energy above the hull.", "A label such as K1 counts that element's sites, in the structure's order.", "The formation energy is relative to bcc K, Np's fitted energy, O₂'s fitted energy and F₂'s fitted energy.", "The moments on neptunium are the spins alone, without the orbital moment, which opposes the spin and is usually as large or larger. The real moments on neptunium, and their order, may be quite different, or they may vanish.", "Neptunium has no stable isotope, so this crystal is radioactive.", "The formation energy isn't corrected for spin–orbit coupling.", "In our tests on NpO₂ and PuO₂, the gap in r²SCAN+U was 0.9 to 1.4 eV too narrow (against the measured gaps in McCleskey et al., J. Appl. Phys. 113, 013515, 2013).", "With spin–orbit coupling a gap in r²SCAN+U is usually too narrow, so it needn't be nearer the real one than the gap without.", "r²SCAN+U can choose the wrong magnetic order, or give one to a crystal that really has none."], "caution": "Some of these results are doubtful; see the notes after them.", "structure": {"origin_choice": 2, "cell": {"a": 9.174, "c": 18.073}, "sites": [["K", "4a", 0, 0.75, 0.125], ["K", "4b", 0, 0.25, 0.375], ["K", "16f", 0.2061, 0, 0], ["Np", "8e", 0, 0.25, 0.1477], ["O", "16h", 0, 0.0546, 0.6012], ["F", "8e", 0, 0.25, 0.0197], ["F", "16h", 0, 0.0182, 0.1034], ["F", "16h", 0, 0.1021, 0.2462]], "relaxed_in": "r²SCAN+U (U = 1 eV on Np)", "before_relaxation": {"source": "a calculated one from the Materials Project", "space_group": "I4_1/amd", "origin_choice": 2, "cell": {"a": 9.33, "c": 18.409}, "sites": [["K", "4a", 0, 0.75, 0.125], ["K", "4b", 0, 0.25, 0.375], ["K", "16f", 0.2082, 0, 0], ["Np", "8e", 0, 0.25, 0.1471], ["O", "16h", 0, 0.0541, 0.6017], ["F", "8e", 0, 0.25, 0.0214], ["F", "16h", 0, 0.0192, 0.1043], ["F", "16h", 0, 0.104, 0.2448]]}}, "values": {"formation_energy_eV_per_atom": -3.158, "energy_above_hull_meV_per_atom": 0, "band_gap_eV": 2.21, "gap_is_direct": true, "least_direct_gap_eV": 2.21, "density_g_per_cm3": 4.2, "volume_Å3_per_atom": 17.28, "magnetic_order": "ferromagnetic", "kind_of_order_is_decided_in_this_method": false, "net_moment_μB_per_formula_unit": 1.0, "band_gap_with_spin_orbit_eV": 1.87, "dimensions_of_bonding": 3, "is_polar": false, "nearest_neighbours_Å": {"Np–O": 1.79, "Np–F": 2.24, "K–F": 2.49}, "neighbours": {"K1": "6 F (4 at 2.49 and 2 at 2.61 Å) [KF₆ octahedron, angles 81 to 99°]", "K2": "4 F at 2.69 Å and 4 O at 2.83 Å", "K3": "6 F (4 at 2.66 and 2 at 2.99 Å) and 2 O at 3.30 Å [2 more O at 3.54 Å]", "Np": "2 O at 1.79 Å (179° apart) and 5 F (2 at 2.24, 2 at 2.27 and 1 at 2.31 Å) [distorted NpO₂F₅ pentagonal bipyramid]", "O": "1 Np at 1.79 Å and 3 K (1 at 2.83 and 2 at 3.30 Å)", "F1": "1 Np at 2.31 Å and 5 K (1 at 2.61 and 4 at 2.99 Å)", "F2 and F3": "1 Np at 2.24 to 2.27 Å and 3 K at 2.49 to 2.69 Å"}, "shortest_distances_of_other_pairs_Å": {"K–K": 3.73, "K–Np": 3.99}, "lowest_mixture_of_other_formulas": [{"formula": "K5NpF9", "space_group": "Cmc2_1", "share_of_atoms": 0.636, "formation_energy_eV_per_atom": -3.365, "structure_is_by_analogy": true}, {"formula": "K2Np2O7", "space_group": "Imma", "share_of_atoms": 0.2, "formation_energy_eV_per_atom": -2.816, "structure_is_from": "Alexandria"}, {"formula": "K2NpF6", "space_group": "P-62m", "share_of_atoms": 0.109, "formation_energy_eV_per_atom": -3.633, "structure_is_by_analogy": true}, {"formula": "O2", "share_of_atoms": 0.054}], "energy_above_that_mixture_meV_per_atom": -58}, "measured": ["Measured on K3NpO2F5 (I41/a): volume 17.12 Å³/atom (diffraction)."], "notes_on_the_results": {"notes": ["The lowest orders that were compared lie within 1 meV per magnetic atom of each other, so in this method the crystal would order only below about 10 K, if at all, unless other pairs of spins couple more strongly.", "Another structure of this formula, a measured one (COD 1530327) in space group I4_1/a, lies 3 meV per atom below the crystal, which counts as a tie, and its volume is about 2% smaller.", "The relaxed crystal is itself among the listed phases, one from the Materials Project, and the Materials Project or the COD lists a sample in its space group.", "The magnetic order is undecided, since the lowest states are too close to rank with confidence.", "Occupations of the f shells' natural orbitals, out of 1 for each spin, with U = 1 eV on Np: Np, majority 1.00, 0.62, 0.27, 0.26, 0.11, 0.09, 0.03 and minority 0.57, 0.24, 0.23, 0.09, 0.08, 0.03, 0.02. These 5f orbitals are found without spin–orbit coupling, which would mix them, so the real states are combinations of them.", "The electrons with a U may settle in several states, and this is the lowest that a search found in this cell.", "The band gap is direct, at the zone-boundary point k = (0, 0, 1). Both edges of the gap belong to the majority spin. The valence bands are as high at the zone-boundary point k = (0.5, 0.5, 0.5), to within 0.01 eV. Here k is in the reciprocal axes of the conventional cell.", "Its band edges weren't searched for again with spin–orbit coupling, so its gap with that may be too wide."]}, "run_times": {"relaxation_and_ground_state": ["The learned potential PET-OMat, first guess at the structure, which DFT may not use (44 atoms): 9 s on 4 vCPUs (AMD EPYC).", "r²SCAN+U single point, 12 runs (spin-polarised): from 27 s (44 atoms, 16 k-points, light settings) to 2.5 min (44 atoms, 16 k-points) on 16 vCPUs (AMD EPYC), summing to 14 min.", "r²SCAN+U single point, 3 runs (44 atoms, light settings): from 46 s (9 k-points, spin-polarised) to 57 s (16 k-points) on 4 vCPUs (Intel Xeon), summing to 2.6 min.", "r²SCAN+U search for the lowest filling of the orbitals, 2 runs (44 atoms, 9 k-points, spin-polarised, light settings): 51 s to 3.6 min each on 4 vCPUs.", "r²SCAN+U relaxation (44 atoms, 16 k-points, spin-polarised, 6 steps): 2.3 min on 16 vCPUs (AMD EPYC).", "r²SCAN+U single point with band energies, 3 runs (44 atoms, spin-polarised): from 79 s (75 k-points, bands at 31 k-points) to 83 s (16 k-points, bands at 15 k-points) on 16 vCPUs, summing to 4.1 min.", "r²SCAN+U+SOC single point with band energies (44 atoms, 16 k-points, bands at 15 k-points): 6.8 min on 32 vCPUs (AMD EPYC).", "Together these used 9.5 vCPU-hours."]}}